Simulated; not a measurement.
{"formula": "AlRhCl6", "space_group": "C2", "property": "orbital make-up of the electronic states", "method": {"name": "r²SCAN+rVV10, with Löwdin's projections of the states", "program": "our DFT code", "known_error": "In our tests on 61 crystals, our DFT code and VASP agreed within 0.05 eV on a centre and 1 point on a share nine times in ten, but another choice of orbitals often changes a share by 10 to 60% of itself, and typically moves a centre by 0.1 eV, or by 0.3 for an early metal's d and 0.7 for a metal's p."}, "notes": ["Our DFT code projects the states on free atoms' orbitals, made orthogonal by Löwdin's method, and our own script averages over energy, so counts and shares are approximate.", "A shell's centre is the mean energy of the middle 80% of its filled states, over all its element's atoms, and its marks are the means around their 10% and 90% points. Its count includes its share of the bonds, so a formally empty shell has one too.", "Energies are from the valence-band top, and states are counted down to −12 eV, or −17 for Al 3p and Cl 3p. A shell may have gaps between its marks, so its centre is a mean and needn't be a level. Weight in a distant band can pull a mark far out, and the centre too.", "The shares of the highest filled and the lowest empty state are means over any states that are degenerate with them. Those within 0.3 eV can differ, since a flatter band nearby can outweigh that state.", "The rest of the states lies in shells that aren't named, such as most elements' outer s, or in no orbital, as between the atoms. Most metals' empty p shells aren't projected on, so their neighbours' counts and shares take in part of that weight.", "The remaining notes are on the crystal's structure and ground state.", "In our tests on compounds of Rh, Ir, Pd, Pt or Au with oxygen or a halogen, the gap in r²SCAN+rVV10 was typically 30 to 50% narrower than HSE06's, which may itself be too wide."], "values": {"filled_shells": {"Al 3p": {"electrons_per_atom": 1.5, "centre_eV": null, "lower_mark_eV": null, "upper_mark_eV": -2.8}, "Rh 4d": {"electrons_per_atom": 7.6, "centre_eV": -2.1, "lower_mark_eV": -4.8, "upper_mark_eV": -0.2}, "Cl 3p": {"electrons_per_atom": 5.3, "centre_eV": -2.88, "lower_mark_eV": -5.0, "upper_mark_eV": -1.0}}, "shares_within_0.3_eV_of_the_valence_band_top_percent": {"Rh 4d": 53, "Cl 3p": 45, "the rest": 1}, "shares_within_0.3_eV_of_the_conduction_band_bottom_percent": {"Rh 4d": 50, "Cl 3p": 44, "Al 3p": 1, "the rest": 5}, "shares_of_the_highest_filled_state_percent": {"Rh 4d": 51, "Cl 3p": 48, "the rest": 1}, "shares_of_the_lowest_empty_state_percent": {"Rh 4d": 52, "Cl 3p": 42, "Al 3p": 1, "the rest": 6}}, "structure": {"cell": {"a": 5.937, "b": 10.276, "c": 6.058, "beta": 108.34}, "sites": [["Al", "2a", 0, 0, 0], ["Rh", "2a", 0, 0.3333, 0], ["Cl", "4c", 0.2197, 0.1652, 0.2311], ["Cl", "4c", 0.2483, 0.991, 0.7711], ["Cl", "4c", 0.248, 0.8439, 0.2292]], "relaxed_in": "r²SCAN+rVV10", "starting_structure": "a calculated one from the Open Quantum Materials Database"}, "ground_state": {"method": "r²SCAN+rVV10", "program": "our DFT code", "energy_above_hull_meV_per_atom": 0, "magnetic_order": "none"}, "notes_on_the_results": {"notes": ["Part of Al 3p lies far down, among the s bands, which pull its lower mark down to −15.4 eV, and can pull its centre too, which comes out at −9.38 eV, so neither is given as a value."]}, "run_times": {"this_property": ["Our DFT code, r²SCAN+rVV10 single point with density of states (8 atoms, 5×5×5 k-mesh, 1,210-point k-mesh for the density of states): 13 s on 16 vCPUs (AMD EPYC)."]}}